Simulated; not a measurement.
{"formula": "Cr2RhIr5", "space_group": "Amm2", "property": "Mössbauer parameters", "of": {"nucleus": "193Ir"}, "method": {"name": "r²SCAN", "program": "dft", "known_error": "These runs use the DFT code's usual PAW data, as the ground state did."}, "notes": ["The hyperfine field rests on the calculated magnetic order, leaves out its orbital and dipolar parts, which can be as large, and isn't given as a value. It has hardly been tested at this nucleus, and may be several times off.", "Spin–orbit coupling is left out, which can move the gradients at and beside Ir. In our tests it moved some heavy elements' by next to nothing, and Bi's in Bi₂Se₃ by over half.", "The gradients are those of the magnetic state, whose order, uneven filling of the orbitals or slight distortion can give a site a gradient or an asymmetry that the structure's symmetry forbids.", "Where the asymmetry is near 1, the signs and Vzz's axis say little.", "The remaining notes are on the crystal's structure and ground state.", "r²SCAN puts the magnetic metals Cr, Fe and Co too low in energy beside many of their compounds, so one that has been made can seem unstable, most of all where that element is among its competing phases.", "r²SCAN can give a metal moments that are too large, or that the real one lacks, and can choose the wrong order."], "values": {"sites": {"Ir1": {"isomer_shift_mm_per_s": 0.72, "quadrupole_splitting_mm_per_s": 0.74, "Vzz_1e21_V_per_m2": 4.35, "asymmetry": 0.78, "Vzz_axis": "along b (towards a neighbouring Cr)", "contact_hyperfine_field_T": null}, "Ir2": {"isomer_shift_mm_per_s": 0.75, "quadrupole_splitting_mm_per_s": -1.12, "Vzz_1e21_V_per_m2": -6.43, "asymmetry": 0.9, "Vzz_axis": "along a", "contact_hyperfine_field_T": null}, "Ir3": {"isomer_shift_mm_per_s": 0.73, "quadrupole_splitting_mm_per_s": 0.72, "Vzz_1e21_V_per_m2": 4.64, "asymmetry": 0.08, "Vzz_axis": "towards a neighbouring Cr", "contact_hyperfine_field_T": null}}, "mean_isomer_shift_mm_per_s": 0.73}, "structure": {"cell": {"a": 4.309, "b": 5.412, "c": 9.354}, "sites": [["Cr", "2a", 0, 0, 0], ["Cr", "2b", 0.5, 0, 0.3332], ["Rh", "2a", 0, 0, 0.4986], ["Ir", "2b", 0.5, 0, 0.8344], ["Ir", "4d", 0, 0.2479, 0.2503], ["Ir", "4e", 0.5, 0.249, 0.0823]], "relaxed_in": "r²SCAN", "starting_structure": "a calculated one from the Open Quantum Materials Database"}, "ground_state": {"method": "r²SCAN", "program": "dft", "energy_above_hull_meV_per_atom": 38, "magnetic_order": "ferromagnetic"}, "notes_on_the_results": {"notes": ["The parameters are for atoms at rest. Velocities are for the γ ray of 73 keV. The splitting has the sign of eQVzz, for the ground level's tabulated quadrupole moment Q of +751 mb (Stone, IAEA, INDC(NDS)-0833, 2021). A site's number counts its element's sites in the structure's order.", "At Ir1 the calculation gives a contact hyperfine field of −50.8 T, counted as positive along the crystal's net spin moment.", "At Ir2 the calculation gives a contact hyperfine field of −58.5 T, counted as positive along the crystal's net spin moment.", "At Ir3 the calculation gives a contact hyperfine field of −55.1 T, counted as positive along the crystal's net spin moment.", "By Löwdin's projections in the DFT code, Ir1's d orbitals hold 7.84 electrons, and dxy + dx²−y² − (dxz + dyz)/2 − dz² is −0.03, with z along the axis of Vzz; Ir2's d orbitals hold 7.85 electrons, and dxy + dx²−y² − (dxz + dyz)/2 − dz² is +0.04, with z along the axis of Vzz; Ir3's d orbitals hold 7.85 electrons, and dxy + dx²−y² − (dxz + dyz)/2 − dz² is −0.03, with z along the axis of Vzz. These counts move charge from anions to cations, so they compare only between sites with like neighbours, and to about 0.03 electron. A positive imbalance makes Vzz more positive, but uneven p orbitals, which aren't counted, often outweigh it.", "The isomer shift is against Ir metal, from the density at the nucleus by a straight line that is fitted to the measured shifts of 7 sites. So few sites make the known error itself unsure, and five of them are complex ions, which we calculated in salts of our own choice."]}, "run_times": {"this_property": ["r²SCAN single point with electric field gradients (8 atoms, 3,510 k-points, spin-polarised): 3.2 min on 16 vCPUs (Intel Xeon).", "r²SCAN single point with electric field gradients on a coarser k-mesh as a check (8 atoms, 1,872 k-points, spin-polarised): 2.6 min on 16 vCPUs (Intel Xeon).", "r²SCAN single point (8 atoms, 864 k-points, spin-polarised): 50 s on 16 vCPUs (AMD EPYC).", "Together these used 1.8 vCPU-hours."]}}